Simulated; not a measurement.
{"formula": "BaB6", "space_group": "Pm-3m", "property": "relaxed structure and ground state", "method": {"name": "vdW-DF2", "program": "VASP 6.6.1", "in_general": "The crystal is relaxed with density functional theory in VASP, a plane-wave PAW code, using vdW-DF2, a nonlocal van der Waals functional, with spin. DFT starts from a learned potential's guess (PET-MAD or PET-OMat) where that lies near the starting structure, and from the starting structure too where the guess goes far. A few collinear magnetic orders are tried wherever a moment survives, and the relaxation keeps the starting symmetry unless such an order lowers it. All this is at 0 K, for perfectly ordered crystals, without zero-point energy, spin–orbit coupling or a Hubbard U. VASP gives the energies, forces and stresses, and our own optimiser moves the atoms and the cell, with the stress corrected for the finite cutoff."}, "values": {"volume_Å3_per_atom": 11.42, "density_g_per_cm3": 4.2, "formation_energy_eV_per_atom": -0.468, "band_gap_eV": 0.15, "least_direct_gap_eV": 0.15, "magnetic_order": "none"}, "structure": {"cell": {"a": 4.307}, "sites": [["Ba", "1a", 0, 0, 0], ["B", "6f", 0.2063, 0.5, 0.5]], "relaxed_in": "vdW-DF2", "starting_structure": "a measured one from the Crystallography Open Database", "before_relaxation": {"space_group": "Pm-3m", "cell": {"a": 4.268}, "sites": [["Ba", "1a", 0, 0, 0], ["B", "6f", 0.207, 0.5, 0.5]]}}, "measured": ["Measured at an unlisted temperature: a = 4.268 Å (Comptes Rendus Hebdomadaires des Seances de l'Academie des Sciences 234, 2621, 1952; COD 1009052). The relaxed volume is 2.8% larger. In the measured cell, the relaxed fractional coordinates put every atom within 0.01 Å of its measured place."], "notes_on_the_results": {"notes": ["Relaxed BaB₆: space group Pm-3m, 7 atoms in the primitive cell, 11.42 Å³ per atom, 4.20 g/cm³", "Neighbours: Ba has 24 B at 3.17 Å. B has 5 B (1 at 1.78 and 4 at 1.79 Å) and 4 Ba at 3.17 Å.", "Formation energy: −0.468 eV per atom, from bcc Ba (space group Im-3m) and α-rhombohedral B (space group R-3m).", "Magnetism: no moments survive from a start with parallel spins.", "Band gap (vdW-DF2): 0.15 eV, direct, at X."]}, "run_times": {"this_calculation": ["VASP, vdW-DF2 single point, 2 runs (7 atoms): 16 s (54 k-points, spin-polarised, light settings) and 18 s (256 k-points) on 16 vCPUs (AMD EPYC).", "The learned potential PET-OMat, finite-difference Hessian to precondition DFT's relaxation (7 atoms): 10 s on 4 vCPUs (AMD EPYC).", "VASP, vdW-DF2 relaxation (7 atoms, 108 k-points, 4 steps): 40 s on 16 vCPUs (Intel Xeon).", "VASP, vdW-DF2 single point with band energies (7 atoms, 256 k-points, bands at 92 k-points): 37 s on 16 vCPUs (Intel Xeon).", "Together these used 30 vCPU-minutes."]}}